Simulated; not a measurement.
{"formula": "ZnAl2Se4", "space_group": "I-4", "property": "point defect", "of": {"defect": "interstitial Se"}, "method": {"name": "HSE06 supercell at one k-point, with the atoms held where r²SCAN left them after a search in PBEsol, and corrected for its size", "program": "VASP 6.6.1, with our DFT code for the band gap and the permittivities, and pydefect 0.10.1 for the correction"}, "notes": ["Charges from +4 to −2 were calculated, in a supercell of 56 atoms whose images lie 11.1 Å apart. There, at one mean-value k-point, away from Γ, VASP relaxed 24 defect structures with PBEsol, and then, with r²SCAN, the best at each charge that the defect held. A relaxation stops, often at its first step in the second functional, once it is predicted to gain under 4 meV more in the first or 8 meV in the second, and that gain is counted. One that runs out of steps may have up to 50 meV left. The size correction (after Kumagai and Oba) uses a static permittivity of 8.3 to 8.4 by axis.", "Only its likeliest places were calculated, so a lower one may have been missed. Only the nearest neighbours are listed, so longer bonds may be left out.", "The remaining notes are on the crystal's structure and ground state.", "The gap in r²SCAN is typically 20 to 30% too narrow, by our tests."], "caution": "Some of these results are doubtful; see the notes after them.", "structure": {"cell": {"a": 5.571, "c": 10.909}, "sites": [["Zn", "2a", 0, 0, 0], ["Al", "2b", 0, 0, 0.5], ["Al", "2c", 0, 0.5, 0.25], ["Se", "8g", 0.2385, 0.2511, 0.6313]], "relaxed_in": "r²SCAN", "starting_structure": "a measured one from the Crystallography Open Database"}, "values": {"host_band_gap_eV": 3.3, "stable_charges": [2, 0, -2], "further_charges_may_be_stable": true, "transition_levels": [{"charges": "+2/0", "above_valence_band_eV": 0.88, "below_conduction_band_eV": 2.42}, {"charges": "0/-2", "above_valence_band_eV": 2.91, "below_conduction_band_eV": 0.39}]}, "ground_state": {"method": "r²SCAN", "program": "our DFT code", "energy_above_hull_meV_per_atom": 0, "magnetic_order": "none"}, "notes_on_the_results": {"notes": ["VASP then ran HSE06 on seven of the defect's structures and on the perfect cell, with the atoms held. Those are the states that were stable in r²SCAN or might become so, and the hybrid hasn't tested any other charge. The valence-band top is the perfect cell's highest level, moved by r²SCAN's step from its k-point to the true top, and the gap of 3.3 eV is HSE06's by our DFT code.", "As the Fermi level rises through the gap, the defect's charge goes from +2 to 0, then −2. (+2/0) lies 0.88 eV above the valence-band top and 2.42 eV below the conduction-band bottom. It takes more than one electron at once, but there the charge +1 lies 0.02 eV higher, so near that a negative U isn't shown. (0/−2) lies 2.91 eV above the valence-band top and 0.39 eV below the conduction-band bottom. It takes more than one electron at once (negative U), and there the charge −1 lies 0.32 eV higher.", "Counting from the valence-band top, the study from r²SCAN's energies, in the same gap, has (+2/+1) at 0.88 eV; (+1/0) at 0.90 eV; (0/−2) at 2.89 eV.", "At a charge of −2, it has 1 Zn at 2.34 Å and 2 Al at 2.39 to 2.44 Å. At a charge of 0, it has 2 Se at 2.40 to 2.82 Å and 2 Al at 2.53 to 2.59 Å, and one Se atom has moved 1.3 Å away from it. At a charge of +2, it has 3 Se at 2.53 to 2.57 Å.", "HSE06 often makes so wide a gap too narrow, by a few tenths of an eV or, in the widest, by over 2 eV, so levels may lie further from one edge or both than is given, and one just inside the true gap may be missed.", "The remaining notes are on the crystal's structure and ground state.", "Only estimates put some other structures of this formula higher, so one may still be lower. They rest partly on a stored DFT result in our DFT code's r²SCAN+rVV10, shifted by a fit to the scale of our DFT code's r²SCAN, and partly on a structure that a learned potential relaxed, and DFT didn't."], "on_the_method": {"known_error": "This sort of defect wasn't checked systematically, but donors' levels deeper than 0.1 eV were 0.3 eV from measured ones on average, and anion vacancies' 0.5 eV."}}, "run_times": {"this_property": ["Our DFT code, r²SCAN single point (7 atoms, 4×4×4 k-mesh): 7 s on 4 vCPUs (Intel Xeon 6975P-C).", "Our DFT code, HSE06 single point with band energies (7 atoms, 4×4×4 k-mesh, bands at 2 k-points): 39 s on 16 vCPUs (Intel Xeon).", "Our DFT code, r²SCAN single point with band energies (7 atoms, 128 k-points, bands at 4 k-points): 8 s on 4 vCPUs (Intel Xeon 6975P-C).", "Our DFT code, r²SCAN DFPT Γ-point phonons, permittivity and Born charges with their ground state (7 atoms, 5×5×5 k-mesh, further k-points of its own for the field's response): 28 s on 16 vCPUs (AMD EPYC).", "pydefect, finite-size charge corrections, 40 runs: 2 to 6 s each on 4 vCPUs, summing to 1.7 min.", "Its runs, timed or not, include those on the perfect crystal, and the semilocal search for the defect's structures."]}}